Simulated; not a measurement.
{"formula": "Bi2O3", "space_group": "P2_1/c", "property": "point defect", "of": {"defect": "N on O's site", "site": ["O", "4e", 0.2771, 0.1964, 0.2086]}, "method": {"name": "r²SCAN supercell at one k-point, searched from several starting structures in PBEsol, corrected for its size, and set against HSE06's band edges", "program": "VASP 6.6.1, with our DFT code for the band edges and the permittivity, and pydefect 0.10.1 for the correction", "known_error": "Twenty-four acceptors' levels were 0.26 eV from measured ones on average, and mostly too deep; formation energies were 0.5 eV off for Schottky and Frenkel pairs, nearly all in halides, and a like calculation of neutral oxygen vacancies was 0.8 eV off."}, "notes": ["N₂ and O₂ are taken as no richer than at 1000 K and 1 bar, and all else is at 0 K.", "The remaining notes are on the crystal's structure and ground state.", "With spin–orbit coupling a gap in r²SCAN is usually too narrow, so it needn't be nearer the real one than the gap without."], "caution": "Some of these results are doubtful; see the notes after them.", "values": {"host_band_gap_eV": 3.37, "stable_charges": null, "transition_levels": [{"charges": "+3/+1", "above_valence_band_eV": null, "below_conduction_band_eV": null}, {"charges": "+1/0", "above_valence_band_eV": null, "below_conduction_band_eV": null}, {"charges": "0/-1", "above_valence_band_eV": 0.96, "below_conduction_band_eV": 2.41}], "formation_energy_with_fermi_level_at_valence_band_top_eV": {"+3": 0.52, "+2": 1.53, "+1": null, "0": 3.36, "-1": 4.32}, "formation_energy_with_fermi_level_in_mid_gap_eV": 2.64, "growth_for_these_energies": {"favours_the_defect": "most", "chemical_potentials_from_elements_at_0_K_eV": {"N": -1.03, "O": -2.14}, "in_equilibrium_with": ["elemental Bi", "N₂ gas at 1000 K and 1 bar"]}, "unpaired_electrons": {"+3": 2, "+1": 0, "0": 1, "-1": 0}, "capture_of_a_carrier": {"charge_before": 0, "captures": "electron", "zero_phonon_line_eV": 2.41, "relaxation_energy_eV": 0.66, "mean_phonon_energy_meV": 46, "huang_rhys_factor": 14.3, "classical_barrier_to_nonradiative_capture_eV": 1.17, "emission_peak_if_radiative_eV": 1.75, "emission_width_at_300_K_eV": 0.49}}, "structure": {"cell": {"a": 5.869, "b": 8.224, "c": 7.514, "beta": 112.92}, "sites": [["Bi", "4e", 0.0239, 0.1822, 0.3624], ["Bi", "4e", 0.4588, 0.5418, 0.723], ["O", "4e", 0.2321, 0.5287, 0.991], ["O", "4e", 0.265, 0.5478, 0.373], ["O", "4e", 0.2771, 0.1964, 0.2086]], "relaxed_in": "r²SCAN", "starting_structure": "a measured one from the Crystallography Open Database"}, "ground_state": {"method": "r²SCAN", "program": "our DFT code", "energy_above_hull_meV_per_atom": 0, "magnetic_order": "none"}, "notes_on_the_results": {"notes": ["Charges from +3 to −1 were calculated, in a supercell of 60 atoms whose images lie 10.1 Å apart. There, at one mean-value k-point, away from Γ, VASP relaxed 17 defect structures with PBEsol, and then, with r²SCAN, the best at each charge that the defect held. A relaxation stops, often at its first step in the second functional, once it is predicted to gain under 4 meV more in the first or 8 meV in the second, and that gain is counted. One that runs out of steps may have up to 50 meV left. The size correction (after Kumagai and Oba) uses a static permittivity of 22 to 42 by axis. Of three sites it is on the one that is lowest at a charge of −1, by 0.03 and 0.13 eV in PBEsol. Its other charges were started only there, and on another site its levels may differ.", "Aligned by the mean electrostatic potential, HSE06's valence-band top lies 0.45 eV below r²SCAN's, and its conduction-band bottom 0.18 eV above r²SCAN's, whose gap is 2.74 eV with the supercell's settings. These values leave out spin–orbit coupling, which narrows the ground state's gap by 0.28 eV. Unless it is said below, a deep level stays put while those edges move, so its depth changes by that edge's shift.", "At a charge of −1, it has 4 Bi at 2.21 to 2.45 Å, where O had 4 Bi at 2.21 to 2.64 Å. At a charge of 0, with one unpaired electron and 52% of the atoms' spin on one N, it has 4 Bi at 2.29 to 2.46 Å, where O had 4 Bi at 2.21 to 2.64 Å. At a charge of +3, with two unpaired electrons and 74% of the atoms' spin on one N and one O, it has 1 O at 1.24 Å and 1 Bi at 2.31 Å, where O had 4 Bi at 2.21 to 2.64 Å, and lies 2.0 Å off the site.", "At a charge of 0 the defect can capture an electron from the conduction-band bottom, which frees 2.41 eV. The atoms then move, by 3.1 amu^½ Å in mass-weighted distance, and give 0.66 eV to phonons, so the emission peaks at 1.75 eV. Of that relaxation, 0.26 eV is the correction for the cell's size, mostly for the ions' polarisation beyond it. The motion and its forces are only those within the cell. By the forces that set off that motion, the phonons' mean energy is 46 meV, and so the Huang–Rhys factor is 14. That makes the band 0.41 eV wide at half its height in the cold, and 0.49 eV at 300 K. The two states' parabolas cross 1.2 eV up, which is the classical barrier to capture without light. Any error in HSE06's gap passes into these energies. Stiff modes rule the phonons' mean energy, so the Huang–Rhys factor is a lower bound. In our tests in GaN, this method's emission peaks were 0.15 to 0.9 eV too low.", "The closed shell at a charge of +1 came out unstable beside a stable open one, from whose structure it wasn't started. So a lower form or spin of it may have been missed, and its energy and levels aren't settled.", "These numbers aren't settled, and are only for information. The charges that came out stable are +3, 0 and −1. With the Fermi level at the valence-band top, the formation energy came out at 2.61 eV at a charge of +1. Counted from the valence-band top, the runs put the level (+3/0) at 0.95 eV.", "Its structure at a charge of +1 isn't described here, and may differ by bonds that are broken or made. Each charge's spin was chosen in PBEsol, at a k-point that splits degenerate levels, so a higher one may be the true one. At a charge of +3 it has moved so far that it is really an interstitial beside a vacancy. Only the nearest neighbours are listed, so longer bonds may be left out. In such a compound of Bi, HSE06's gap may be too wide as well as too narrow, and the levels' depths err with it. The edges' error also passes into the formation energies of charged states, and of those with a shallow or localised carrier.", "The remaining notes are on the crystal's structure and ground state.", "Without spin–orbit coupling, a wide gap in r²SCAN of an oxide of Bi is typically within about 10% of the measured edge of absorption."]}, "run_times": {"this_property": ["Our DFT code, r²SCAN single point (20 atoms, 36 k-points): 8 s on 4 vCPUs (Intel Xeon).", "Our DFT code, HSE06 single point with band energies (20 atoms, 36 k-points, bands at 4 k-points): 87 s on 16 vCPUs (AMD EPYC).", "Our DFT code, r²SCAN single point with band energies (20 atoms, 60 k-points, bands at 4 k-points): 14 s on 4 vCPUs (Intel Xeon).", "Our DFT code, r²SCAN DFPT Γ-point phonons, permittivity and Born charges with their ground state (20 atoms, 48 k-points, 48-point k-mesh for the density and further k-points of its own for the field's response): 55 s on 16 vCPUs (AMD EPYC).", "pydefect, finite-size charge corrections, 26 runs: 2 to 4 s each on 4 vCPUs, summing to 63 s.", "Its runs, timed or not, include those on the perfect crystal, and any on an element, but not those behind its hull of competing phases."]}}